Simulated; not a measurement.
{"material": "amorphous Sc₀.₆Ga₀.₄O₁.₅ on monolayer WSe₂", "family": "amorphous insulators on monolayer channels", "design": {"channel": "WSe2", "host": "Sc", "guest": "Ga", "share": 0.4, "nitrogen": 0}, "what": "one periodic stack of amorphous Sc₀.₆Ga₀.₄O₁.₅ and monolayer WSe₂, with two interfaces", "formula": "Ga21Sc31W12H8O82Se24", "method": "A stack is periodic, with one perfect trigonal prismatic sheet of 12 formula units between the two faces of a film of the insulator. The film was melted and quenched alone by the learned potential PET-MAD, with every mass set to 25 u, and four hydrogens on each face, which extra anions balance (two H₂O in an oxide). Restraints kept it within 21 Å, the anions apart, and each hydrogen on an anion near its face. That potential, with D3's dispersion, laid the sheet on the film and set the stack's height. Then r²SCAN+rVV10 relaxed its atoms for up to about eight steps at Γ, and r²SCAN at one other k-point lined up the sheet and the film's middle by the potentials at their atoms. The insulator's edges are medians over 6 cells of the glass alone, which PET-MAD quenched and r²SCAN relaxed. They are from PBE0 with 1/ε∞ of exact exchange, in one snapshot of PET-MAD's zero-point and 300 K vibrations. The sheet is cut from the 2H crystal, as r²SCAN+rVV10 relaxes that. Its edges are the free sheet's in HSE06, each moved as spin–orbit coupling moves r²SCAN's. The code is our DFT code, but for the crystal, the spin–orbit shifts and the glass's ε∞, which are VASP's.", "check_against_measurements": {"summary": "This method failed its check, against 20 barriers for holes by photoemission on MoS₂ and WS₂ of one or more layers. A change of insulator was 1.31 eV off (root mean square), where 0.5 was allowed and predicting no change gives 1.28. The values were 1.0 eV off, and the worst, one each of TiO₂ and ZnO, 2.5 eV. Three changes of channel on silica were 0.95 eV off, against 0.57. Six conduction edges by internal photoemission were from 0.4 eV too low to 1.4 eV too high. These figures are from before hydrogen was tethered to the anions in the melt. The channel's gap, which the barrier for electrons subtracts, is unchecked, as are the density, the permittivity and the bonds.", "properties": {}}, "caveats": ["The barriers rest on the dipoles of the film's faces, which the potential and the assumed amount of hydrogen set, and the standard errors leave that out. The potential feels no long-range field, and nothing keeps a film unpolarised. So a stack's barriers are for the film's middle, between faces whose own can differ by 2 eV. An insulator that is grown on a sheet may meet it quite differently, and its screening of the sheet's gap isn't included.", "A stack has a gap if r²SCAN gives it over 0.3 eV at its one k-point. The others are averaged in, and the mean is unsound if they are the majority.", "By our own rule, a cell is partly crystallised if its cations' strongest Bragg peak is over half a perfect crystal's. Glassy ones have 0.15 to 0.4 of it, and some lie between.", "The hybrid's gaps of these glasses can miss those of real films by about 2 eV either way. Silica's is 9.9 eV against a measured 8.9 (Afanas'ev and Stesmans, 2000).", "The quick quench leaves defects in some films, such as molecules of water, or silicon with under four anions."], "this_stack": {"electron_barrier_ev": 0.836, "hole_barrier_ev": 2.826, "r2scan_gap_at_one_k_point_ev": 2.263}, "mean_of_all_stacks": {"electron_barrier_ev": 1.123, "hole_barrier_ev": 2.538, "percent_with_a_gap": 100.0}, "partly_crystallised": false, "strongest_bragg_peak_of_the_cations": 0.196, "closest_pair_across_without_hydrogen": {"atoms": "Se–O", "angstrom": 3.02}, "hydrogens_on_no_anion": 0, "oxygens_with_two_or_more_hydrogens": 0, "quench_ps": 14.4, "structure_from_learned_potential": {"lattice_angstrom": [[11.424, 0.0, 0.0], [-5.712, 9.894, 0.0], [0.0, 0.0, 23.439]], "sites_fractional": [["W", 0.1604, 0.6691, 0.058], ["Se", 0.8271, 0.3355, 0.987], ["Se", 0.8266, 0.3359, 0.1293], ["W", 0.3272, 0.0016, 0.058], ["Se", 0.994, 0.6693, 0.9872], ["Se", 0.9937, 0.6689, 0.129], ["W", 0.1607, 0.1688, 0.058], ["Se", 0.8281, 0.8365, 0.9865], ["Se", 0.8259, 0.8343, 0.1286], ["W", 0.324, 0.4986, 0.0571], ["Se", 0.993, 0.1691, 0.9879], ["Se", 0.9929, 0.1678, 0.1288], ["W", 0.4933, 0.8374, 0.057], ["Se", 0.1588, 0.5015, 0.9867], ["Se", 0.1605, 0.5021, 0.129], ["W", 0.4933, 0.3353, 0.0575], ["Se", 0.1605, 0.0019, 0.987], ["Se", 0.1605, 0.0021, 0.129], ["W", 0.662, 0.6681, 0.0566], ["Se", 0.3261, 0.3337, 0.986], ["Se", 0.3269, 0.3349, 0.1289], ["W", 0.826, 0.0014, 0.0581], ["Se", 0.4924, 0.6679, 0.9871], ["Se", 0.4926, 0.6673, 0.1249], ["W", 0.6606, 0.1687, 0.0582], ["Se", 0.3262, 0.8352, 0.9866], ["Se", 0.3275, 0.8356, 0.1288], ["W", 0.827, 0.5022, 0.0577], ["Se", 0.4942, 0.1683, 0.9871], ["Se", 0.4934, 0.1688, 0.1289], ["W", 0.9937, 0.8355, 0.058], ["Se", 0.6608, 0.5012, 0.9859], ["Se", 0.66, 0.5021, 0.1284], ["W", 0.993, 0.3356, 0.0584], ["Se", 0.6611, 0.0034, 0.9866], ["Se", 0.6593, 0.0012, 0.129], ["Ga", 0.0207, 0.7396, 0.5615], ["O", 0.966, 0.1, 0.5115], ["Sc", 0.0968, 0.2582, 0.5663], ["Sc", 0.7726, 0.7828, 0.4654], ["O", 0.7106, 0.0584, 0.3417], ["Sc", 0.9435, 0.7935, 0.3333], ["O", 0.0466, 0.6825, 0.3044], ["Ga", 0.3588, 0.6453, 0.4121], ["O", 0.1124, 0.4066, 0.8407], ["Ga", 0.8998, 0.396, 0.5178], ["Ga", 0.9723, 0.4492, 0.8339], ["O", 0.1578, 0.9615, 0.2959], ["O", 0.2381, 0.08, 0.4592], ["O", 0.3876, 0.0158, 0.6473], ["O", 0.238, 0.0808, 0.7344], ["Sc", 0.5592, 0.9445, 0.3953], ["O", 0.4574, 0.3296, 0.5633], ["O", 0.8814, 0.5307, 0.8609], ["Sc", 0.0111, 0.5684, 0.3814], ["Ga", 0.1596, 0.5657, 0.5949], ["O", 0.243, 0.3659, 0.6255], ["O", 0.8363, 0.5856, 0.385], ["O", 0.458, 0.5552, 0.8578], ["Sc", 0.1104, 0.3744, 0.3375], ["O", 0.0773, 0.1363, 0.8662], ["O", 0.4319, 0.2934, 0.6847], ["O", 0.0973, 0.6856, 0.6234], ["O", 0.8414, 0.2648, 0.8288], ["Ga", 0.4614, 0.8449, 0.8333], ["Ga", 0.2889, 0.484, 0.8142], ["O", 0.7781, 0.6411, 0.2815], ["O", 0.4844, 0.7423, 0.3524], ["O", 0.9575, 0.838, 0.5017], ["Ga", 0.4569, 0.6826, 0.7262], ["Sc", 0.4491, 0.4508, 0.6315], ["O", 0.5419, 0.4807, 0.3284], ["Sc", 0.3774, 0.8713, 0.524], ["O", 0.2296, 0.2709, 0.3657], ["O", 0.4965, 0.5903, 0.5601], ["O", 0.0703, 0.5863, 0.7802], ["O", 0.5746, 0.968, 0.5591], ["O", 0.8585, 0.6425, 0.7363], ["Sc", 0.7605, 0.7167, 0.6814], ["Ga", 0.7257, 0.8476, 0.8195], ["O", 0.2957, 0.315, 0.8177], ["O", 0.6361, 0.1206, 0.4475], ["O", 0.7679, 0.7783, 0.3764], ["O", 0.2402, 0.2891, 0.5047], ["Ga", 0.8902, 0.6656, 0.8166], ["Sc", 0.4596, 0.136, 0.4336], ["O", 0.0351, 0.2256, 0.7325], ["O", 0.9136, 0.9484, 0.2946], ["Ga", 0.1843, 0.7651, 0.8018], ["O", 0.6268, 0.7163, 0.7607], ["O", 0.7608, 0.7053, 0.8457], ["Sc", 0.8404, 0.9941, 0.3641], ["O", 0.9525, 0.4013, 0.3298], ["O", 0.6495, 0.2219, 0.6406], ["O", 0.9574, 0.1311, 0.6254], ["O", 0.6639, 0.5152, 0.6438], ["O", 0.8779, 0.7401, 0.6037], ["O", 0.0206, 0.9917, 0.3938], ["O", 0.3278, 0.8141, 0.2684], ["Sc", 0.8023, 0.2475, 0.3758], ["O", 0.9542, 0.9127, 0.6999], ["O", 0.4041, 0.9873, 0.3798], ["O", 0.0749, 0.4289, 0.5429], ["O", 0.8846, 0.4048, 0.4399], ["O", 0.5704, 0.9963, 0.7898], ["O", 0.4616, 0.8339, 0.6888], ["O", 0.5594, 0.7424, 0.2492], ["O", 0.0996, 0.7885, 0.3962], ["O", 0.7355, 0.8593, 0.5392], ["Sc", 0.5673, 0.0478, 0.7013], ["Sc", 0.6346, 0.1758, 0.8205], ["O", 0.5689, 0.2017, 0.7476], ["Sc", 0.7534, 0.0399, 0.5086], ["O", 0.422, 0.0793, 0.5185], ["O", 0.0854, 0.4671, 0.6629], ["Ga", 0.308, 0.1647, 0.5334], ["O", 0.9706, 0.2027, 0.3889], ["Sc", 0.2438, 0.8678, 0.3268], ["Sc", 0.8492, 0.2601, 0.6483], ["Sc", 0.9108, 0.9399, 0.5857], ["O", 0.0561, 0.8292, 0.8152], ["Sc", 0.7109, 0.4365, 0.4407], ["O", 0.3203, 0.4871, 0.7342], ["O", 0.5311, 0.644, 0.663], ["Ga", 0.0864, 0.9157, 0.7438], ["O", 0.8499, 0.0011, 0.7863], ["Ga", 0.8871, 0.0393, 0.701], ["O", 0.3154, 0.8624, 0.8522], ["O", 0.5936, 0.8262, 0.8696], ["Sc", 0.6367, 0.6831, 0.3147], ["O", 0.4159, 0.7941, 0.4574], ["Sc", 0.9783, 0.1948, 0.8153], ["Sc", 0.654, 0.3736, 0.6997], ["O", 0.7195, 0.9312, 0.4373], ["Sc", 0.4026, 0.2412, 0.7767], ["Sc", 0.4514, 0.4556, 0.5014], ["Ga", 0.7137, 0.4851, 0.3244], ["Sc", 0.1017, 0.1619, 0.4414], ["Sc", 0.7307, 0.5349, 0.5633], ["O", 0.3599, 0.6843, 0.7926], ["O", 0.9146, 0.5604, 0.5408], ["Sc", 0.567, 0.7794, 0.5981], ["O", 0.4898, 0.3305, 0.4347], ["Ga", 0.1658, 0.372, 0.6937], ["O", 0.8436, 0.405, 0.6973], ["O", 0.8139, 0.227, 0.5557], ["Sc", 0.6046, 0.1748, 0.56], ["Sc", 0.2934, 0.8223, 0.6572], ["Sc", 0.9964, 0.5893, 0.7021], ["O", 0.1847, 0.5541, 0.3875], ["O", 0.4499, 0.1561, 0.8477], ["O", 0.2799, 0.5202, 0.2831], ["O", 0.1926, 0.086, 0.5957], ["O", 0.0932, 0.2469, 0.2684], ["O", 0.6719, 0.3246, 0.3598], ["O", 0.1722, 0.8088, 0.7235], ["O", 0.7606, 0.1015, 0.6972], ["Sc", 0.1045, 0.0912, 0.3115], ["Ga", 0.3054, 0.1214, 0.659], ["Ga", 0.1145, 0.8944, 0.4576], ["Ga", 0.4077, 0.3885, 0.3806], ["O", 0.7531, 0.8773, 0.6464], ["O", 0.6934, 0.3587, 0.5207], ["O", 0.179, 0.8258, 0.5188], ["O", 0.5834, 0.4254, 0.7783], ["Ga", 0.3946, 0.7091, 0.2815], ["O", 0.6775, 0.5795, 0.4858], ["O", 0.3309, 0.7208, 0.5867], ["O", 0.4107, 0.5222, 0.4278], ["Ga", 0.5998, 0.572, 0.8116], ["H", 0.2845, 0.4728, 0.25], ["H", 0.5642, 0.7325, 0.2084], ["H", 0.0342, 0.6417, 0.2674], ["H", 0.0274, 0.2225, 0.2383], ["H", 0.3864, 0.0608, 0.8559], ["H", 0.0644, 0.0608, 0.8888], ["H", 0.4961, 0.6516, 0.8696], ["H", 0.2237, 0.2463, 0.843]]}, "structure_after_r2scan": {"lattice_angstrom": [[11.424, 0.0, 0.0], [-5.712, 9.894, 0.0], [0.0, 0.0, 23.439]], "sites_fractional": [["W", 0.0813, 0.6925, 0.0548], ["Se", 0.7473, 0.3583, 0.9829], ["Se", 0.7482, 0.3581, 0.1258], ["W", 0.248, 0.025, 0.0557], ["Se", 0.9152, 0.6934, 0.9837], ["Se", 0.9152, 0.6908, 0.127], ["W", 0.0817, 0.1919, 0.0548], ["Se", 0.7513, 0.859, 0.984], ["Se", 0.7476, 0.8594, 0.1259], ["W", 0.2471, 0.5242, 0.0537], ["Se", 0.9156, 0.1915, 0.9829], ["Se", 0.9143, 0.192, 0.1257], ["W", 0.4136, 0.8593, 0.0538], ["Se", 0.0807, 0.5257, 0.9829], ["Se", 0.0811, 0.5245, 0.1255], ["W", 0.4149, 0.359, 0.0546], ["Se", 0.0812, 0.0238, 0.9847], ["Se", 0.0822, 0.0262, 0.1272], ["W", 0.5818, 0.692, 0.0541], ["Se", 0.2479, 0.3572, 0.9828], ["Se", 0.2486, 0.3597, 0.1257], ["W", 0.748, 0.0255, 0.0543], ["Se", 0.4144, 0.6919, 0.9828], ["Se", 0.4127, 0.6919, 0.1243], ["W", 0.5811, 0.1919, 0.0545], ["Se", 0.2463, 0.8595, 0.9833], ["Se", 0.2485, 0.8581, 0.1266], ["W", 0.7492, 0.5256, 0.0547], ["Se", 0.4132, 0.1915, 0.9838], ["Se", 0.4156, 0.1929, 0.1264], ["W", 0.9156, 0.8581, 0.0562], ["Se", 0.5828, 0.5251, 0.9834], ["Se", 0.5821, 0.5255, 0.1257], ["W", 0.9142, 0.3581, 0.0541], ["Se", 0.5817, 0.0261, 0.9824], ["Se", 0.5805, 0.0247, 0.1254], ["Ga", 0.0381, 0.7338, 0.5576], ["O", 0.9834, 0.0901, 0.5148], ["Sc", 0.1259, 0.2387, 0.5748], ["Sc", 0.7831, 0.7676, 0.4644], ["O", 0.7318, 0.0472, 0.3407], ["Sc", 0.9627, 0.7773, 0.3319], ["O", 0.0683, 0.6661, 0.3062], ["Ga", 0.3801, 0.6355, 0.4096], ["O", 0.1354, 0.4097, 0.8427], ["Ga", 0.9107, 0.3809, 0.5243], ["Ga", 0.9969, 0.4549, 0.8397], ["O", 0.175, 0.9462, 0.2974], ["O", 0.2534, 0.0763, 0.46], ["O", 0.4076, 0.0111, 0.6471], ["O", 0.2579, 0.0829, 0.7343], ["Sc", 0.577, 0.9302, 0.3919], ["O", 0.4767, 0.3235, 0.5645], ["O", 0.9052, 0.536, 0.8666], ["Sc", 0.0305, 0.556, 0.3851], ["Ga", 0.1831, 0.569, 0.5985], ["O", 0.2626, 0.3706, 0.6313], ["O", 0.8541, 0.5692, 0.3878], ["O", 0.4845, 0.5607, 0.8602], ["Sc", 0.1262, 0.3615, 0.3377], ["O", 0.0809, 0.1378, 0.8635], ["O", 0.4585, 0.2897, 0.6859], ["O", 0.1151, 0.6894, 0.6204], ["O", 0.862, 0.2723, 0.8296], ["Ga", 0.4838, 0.8454, 0.8346], ["Ga", 0.3138, 0.4811, 0.82], ["O", 0.7968, 0.6201, 0.2839], ["O", 0.5039, 0.728, 0.3488], ["O", 0.9708, 0.8293, 0.5004], ["Ga", 0.4769, 0.6804, 0.7279], ["Sc", 0.4693, 0.444, 0.6339], ["O", 0.5599, 0.4659, 0.3304], ["Sc", 0.3933, 0.8655, 0.5198], ["O", 0.2467, 0.2628, 0.3674], ["O", 0.5152, 0.5832, 0.5616], ["O", 0.0864, 0.5895, 0.7844], ["O", 0.588, 0.9585, 0.5579], ["O", 0.8708, 0.6226, 0.7377], ["Sc", 0.7764, 0.7039, 0.6826], ["Ga", 0.7517, 0.852, 0.8185], ["O", 0.3153, 0.3099, 0.8236], ["O", 0.6592, 0.1064, 0.4461], ["O", 0.785, 0.7634, 0.3754], ["O", 0.2576, 0.2867, 0.5063], ["Ga", 0.9132, 0.6637, 0.8178], ["Sc", 0.4949, 0.1344, 0.43], ["O", 0.0448, 0.2673, 0.7261], ["O", 0.9336, 0.932, 0.2958], ["Ga", 0.2091, 0.767, 0.8037], ["O", 0.6513, 0.7196, 0.7603], ["O", 0.7869, 0.7105, 0.8447], ["Sc", 0.86, 0.9815, 0.3644], ["O", 0.9678, 0.3901, 0.3332], ["O", 0.6728, 0.2156, 0.6455], ["O", 0.9751, 0.1098, 0.6289], ["O", 0.6829, 0.5084, 0.6457], ["O", 0.8921, 0.7291, 0.6018], ["O", 0.0409, 0.9827, 0.396], ["O", 0.3508, 0.8025, 0.2684], ["Sc", 0.8217, 0.2331, 0.3791], ["O", 0.9682, 0.8943, 0.7014], ["O", 0.4248, 0.9783, 0.3793], ["O", 0.0687, 0.4045, 0.567], ["O", 0.9059, 0.3894, 0.445], ["O", 0.5916, 0.9979, 0.7915], ["O", 0.4876, 0.8326, 0.6879], ["O", 0.5653, 0.7018, 0.243], ["O", 0.1157, 0.7787, 0.3957], ["O", 0.7455, 0.8467, 0.5381], ["Sc", 0.5865, 0.0466, 0.7042], ["Sc", 0.6545, 0.1757, 0.8248], ["O", 0.6029, 0.2102, 0.7508], ["Sc", 0.7647, 0.0281, 0.5073], ["O", 0.4463, 0.0771, 0.5159], ["O", 0.1954, 0.5598, 0.6778], ["Ga", 0.3335, 0.1595, 0.5312], ["O", 0.9865, 0.1906, 0.391], ["Sc", 0.263, 0.853, 0.3268], ["Sc", 0.8739, 0.2432, 0.648], ["Sc", 0.9204, 0.9242, 0.582], ["O", 0.0777, 0.8294, 0.8149], ["Sc", 0.7347, 0.4284, 0.4463], ["O", 0.3593, 0.4838, 0.7421], ["O", 0.5447, 0.6353, 0.6642], ["Ga", 0.1103, 0.9155, 0.7438], ["O", 0.8762, 0.0036, 0.7821], ["Ga", 0.8864, 0.0085, 0.6983], ["O", 0.3387, 0.8633, 0.855], ["O", 0.6195, 0.8298, 0.8691], ["Sc", 0.656, 0.6667, 0.3123], ["O", 0.4351, 0.785, 0.4543], ["Sc", 0.9951, 0.2064, 0.8082], ["Sc", 0.6946, 0.378, 0.7016], ["O", 0.7359, 0.917, 0.4357], ["Sc", 0.4271, 0.2471, 0.7774], ["Sc", 0.4693, 0.4484, 0.503], ["Ga", 0.7283, 0.4664, 0.329], ["Sc", 0.1179, 0.1559, 0.4447], ["Sc", 0.7511, 0.5288, 0.5654], ["O", 0.3805, 0.6868, 0.7933], ["O", 0.9326, 0.5559, 0.5344], ["Sc", 0.5782, 0.769, 0.5983], ["O", 0.5077, 0.322, 0.4385], ["Ga", 0.2028, 0.4045, 0.6992], ["O", 0.8895, 0.4139, 0.6825], ["O", 0.8215, 0.2049, 0.5573], ["Sc", 0.6176, 0.1603, 0.5661], ["Sc", 0.3149, 0.8125, 0.6579], ["Sc", 0.0295, 0.5973, 0.7028], ["O", 0.204, 0.5417, 0.3879], ["O", 0.4699, 0.1559, 0.8481], ["O", 0.2913, 0.5032, 0.2815], ["O", 0.2188, 0.0964, 0.5956], ["O", 0.1, 0.2266, 0.2708], ["O", 0.6831, 0.306, 0.3674], ["O", 0.1983, 0.8111, 0.7244], ["O", 0.7733, 0.0844, 0.6961], ["Sc", 0.1249, 0.0782, 0.3135], ["Ga", 0.3295, 0.1204, 0.6594], ["Ga", 0.1279, 0.8922, 0.4542], ["Ga", 0.4255, 0.3771, 0.3831], ["O", 0.7667, 0.8619, 0.646], ["O", 0.7137, 0.3469, 0.5264], ["O", 0.1971, 0.8251, 0.5151], ["O", 0.6053, 0.4282, 0.7793], ["Ga", 0.4114, 0.6908, 0.2773], ["O", 0.694, 0.5673, 0.488], ["O", 0.3512, 0.721, 0.5823], ["O", 0.4337, 0.5156, 0.4282], ["Ga", 0.6237, 0.5761, 0.8123], ["H", 0.2956, 0.4546, 0.2485], ["H", 0.6029, 0.75, 0.2078], ["H", 0.0558, 0.6208, 0.2701], ["H", 0.0327, 0.2003, 0.2413], ["H", 0.4055, 0.062, 0.8581], ["H", 0.0626, 0.0457, 0.8638], ["H", 0.523, 0.6574, 0.8719], ["H", 0.2357, 0.24, 0.8457]]}, "definitions": "The barrier for holes is the channel's valence edge less the insulator's, and that for electrons is the insulator's conduction edge less the channel's. By our own rule, the glass's valence edge passes over one filled level for every 20 anions, which in oxides usually puts it 0.2 to 0.7 eV under the highest, and with nitrogen can put it further. Its conduction edge passes over up to as many empty levels that are spread over fewer than ten atoms.", "run_times": ["r²SCAN and HSE06 on the channel in our DFT code, 2 runs (3 to 12 atoms): 24 to 45 s each on 16 vCPUs (AMD EPYC, Intel Xeon).", "melt, quench and vibrations of the glass with PET-MAD, 6 runs (115 atoms): 1,354 to 2,599 s each on 4 vCPUs (AMD EPYC, Intel Xeon).", "r²SCAN relaxation of the glass in our DFT code, 6 runs (115 atoms): 100 to 635 s each on 16 vCPUs (AMD EPYC, Intel Xeon).", "levels of the glass in our DFT code, once with HSE06 and twice with dielectric-dependent PBE0, 6 runs (115 atoms): 388 to 642 s each on 16 vCPUs (AMD EPYC).", "melt and quench of the film with PET-MAD, 16 runs (142 atoms): 1,538 to 1,865 s each on 4 vCPUs (AMD EPYC, Intel Xeon).", "relaxation of the sheet on the film with PET-MAD and D3, 16 runs (178 atoms): 248 to 851 s each on 4 vCPUs (AMD EPYC, Intel Xeon).", "r²SCAN+rVV10 relaxation of the stack in our DFT code, 16 runs (178 atoms): 82 to 169 s each on 16 vCPUs (AMD EPYC, Intel Xeon)."]}